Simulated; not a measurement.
{"formula": "Th2Cr2C3", "space_group": "C2/m", "property": "relaxed structure and formation energy", "method": {"name": "r²SCAN", "program": "our DFT code", "known_error": "On magnetic metals in our tests, it missed measured formation enthalpies by 0.08 eV per atom and volumes by 2% on average. Its competing phases and elements may have used any of our builds. Put on one zero, their energies agreed within 0.13 meV per atom in nine of ten, but about one magnetic run in fifty ended in another state."}, "notes": ["A learned potential took the relaxation's first steps, and DFT finished it. No distortion of lower symmetry was looked for, except any that an order of spins or orbitals brings, so the crystal may be unstable against one.", "The values with spin–orbit coupling rest on a further run, with no atom moved and the spins started along c. All the others leave it out. In our tests on ThN and ThTe, the coupling raised the formation energy by 0.01 eV per atom in our DFT code, but by 0.06 and 0.03 in VASP.", "The hull is built from a list of measured and predicted phases of these elements, in the same method. Most of those were relaxed by a learned potential and then loosely by DFT, which in a few left the potential's cell as it was.", "In our tests the cohesive energies of 22 transition metals missed by 0.4 eV per atom on average, and a compound carries its elements' errors in proportion.", "In our tests the cohesive energies of Th to Cm missed by up to 1 eV per atom.", "The states at the Fermi level are averaged over about 0.1 eV.", "A label such as C1 counts that element's sites, in the structure's order.", "Our list of phases has no other structure of this formula, so none was compared.", "r²SCAN puts the magnetic metals Cr, Fe and Co too low in energy beside many of their compounds, so one that has been made can seem unstable, most of all where that element is among its competing phases. In our tests, the formation energies of CoSb, Co₂P, Zr₂Co, HfCo₂, FeGe, FeSi and Cr₃Si lay about 0.1 to 0.2 eV per atom above measured ones, but those of Pt's alloys with Cr or Fe (CrPt₃, FePt, FePt₃ and Fe₃Pt) lay about as far below.", "Thorium has no stable isotope, so this crystal is radioactive.", "r²SCAN can give a metal moments that are too large, or that the real one lacks, and can choose the wrong order."], "values": {"formation_energy_eV_per_atom": -0.241, "energy_above_hull_meV_per_atom": 45, "cohesive_energy_eV_per_atom": 6.2, "band_gap_eV": 0.0, "states_at_fermi_level_per_eV_per_atom": 0.44, "unenhanced_sommerfeld_coefficient_mJ_per_K2_per_mol_of_atoms": 1.05, "density_g_per_cm3": 9.67, "volume_Å3_per_atom": 14.82, "magnetic_order": "antiferromagnetic", "kind_of_order_is_decided_in_this_method": true, "net_moment_μB_per_formula_unit": 0.0, "formation_energy_with_spin_orbit_eV_per_atom": -0.245, "band_gap_with_spin_orbit_eV": 0.0, "states_at_fermi_level_with_spin_orbit_per_eV_per_atom": 0.43, "dimensions_of_bonding": 3, "is_polar": false, "nearest_neighbours_Å": {"Cr–C": 1.99, "Th–C": 2.43}, "neighbours": {"Th": "5 C (1 at 2.43, 2 at 2.58 and 2 at 2.71 Å), 7 Cr at 3.17 to 3.61 Å and 5 Th (1 at 3.32, 2 at 3.44 and 2 at 3.62 Å)", "Cr": "4 C (1 at 1.99, 1 at 2.01 and 2 at 2.05 Å), 2 Cr at 2.71 Å and 5 Th (2 at 3.17, 1 at 3.20 and 2 at 3.37 Å)", "C1": "2 Cr at 2.01 Å (180° apart) and 4 Th at 2.58 Å", "C2": "3 Cr (1 at 1.99 and 2 at 2.05 Å) and 3 Th (1 at 2.43 and 2 at 2.71 Å)"}, "lowest_mixture_of_other_formulas": [{"formula": "ThC2", "space_group": "C2/c", "share_of_atoms": 0.429, "formation_energy_eV_per_atom": -0.393, "structure_is_from": "the Materials Project"}, {"formula": "ThC", "space_group": "Fm-3m", "share_of_atoms": 0.286, "formation_energy_eV_per_atom": -0.414, "structure_is_from": "the Materials Project"}, {"formula": "Cr", "share_of_atoms": 0.286}], "energy_above_that_mixture_meV_per_atom": 45}, "structure": {"cell": {"a": 11.842, "b": 3.439, "c": 5.688, "beta": 116.37}, "sites": [["Th", "4i", 0.398, 0, 0.1846], ["Cr", "4i", 0.1651, 0, 0.3276], ["C", "2a", 0, 0, 0], ["C", "4i", 0.2529, 0, 0.7187]], "relaxed_in": "r²SCAN", "before_relaxation": {"source": "a calculated one from the Alexandria database", "space_group": "C2/m", "cell": {"a": 11.826, "b": 3.386, "c": 5.696, "beta": 117.05}, "sites": [["Th", "4i", 0.3992, 0, 0.1906], ["Cr", "4i", 0.1646, 0, 0.3284], ["C", "2a", 0, 0, 0], ["C", "4i", 0.253, 0, 0.7193]]}}, "notes_on_the_results": {"notes": ["Through its 5 C, Th shares edges with 5 Th and 3 Cr, and corners with 2 Th (Th–C–Th 180°) and 7 Cr. Through its 4 C, Cr shares edges with 3 Th and 2 Cr, and corners with 7 Th and 3 Cr (Cr–C–Cr 114 to 180°).", "The formation energy is relative to fcc Th, antiferromagnetic bcc Cr and graphite.", "The relaxed crystal is itself among the listed phases, one from Alexandria."]}, "run_times": {"relaxation_and_ground_state": ["The learned potential PET-OMat, first guess at the structure, which DFT may not use (7 atoms): 8 s on 4 vCPUs (AMD EPYC).", "Our DFT code, r²SCAN single point, 19 runs: from 8 s (7 atoms, 96 k-points, spin-polarised) to 64 s (7 atoms, 960 k-points, spin-polarised) on 4 vCPUs, summing to 7.9 min.", "Our DFT code, r²SCAN single point, 9 runs (spin-polarised): from 9 s (14 atoms, 162 k-points, light settings) to 34 s (7 atoms, 972 k-points) on 16 vCPUs, summing to 2.6 min.", "Our DFT code, r²SCAN single point, 2 runs (14 atoms, spin-polarised, light settings): 3 s (144 k-points) and 4 s (200 k-points) on one H100 GPU.", "Our DFT code, r²SCAN relaxation, 2 runs (7 atoms, 384 k-points, spin-polarised): 5 s (7 steps) and 5 s (8 steps) on one H100 GPU.", "Our DFT code, r²SCAN relaxation, 5 runs (spin-polarised, 7 steps): from 15 s (7 atoms, 384 k-points) to 46 s (14 atoms, 225 k-points) on 16 vCPUs, summing to 2.2 min.", "Our DFT code, r²SCAN single point (14 atoms, 216 k-points, spin-polarised, light settings): 37 s on 16 vCPUs (AMD EPYC).", "Our DFT code, r²SCAN single point with band energies (14 atoms, 480 k-points, bands at 314 k-points, spin-polarised): 4 s on one H100 GPU.", "Our DFT code, r²SCAN single point with density of states (14 atoms, 108 k-points, 864-point k-mesh for the density of states, spin-polarised): 34 s on 16 vCPUs (Intel Xeon).", "Our DFT code, r²SCAN+SOC single point with density of states (14 atoms, 108 k-points, 864-point k-mesh for the density of states): 3.7 min on 16 vCPUs (AMD EPYC).", "Together these used 3.1 vCPU-hours and 21 s of an H100."]}}